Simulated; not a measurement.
{"material": "amorphous SiO₂/largely crystalline HfO₂ with an oxide layer of 75% V and 25% Tc", "family": "dipole layers between amorphous silica and largely crystalline hafnia", "design": {"dopant": "Tc", "codopant": "V", "share": 75}, "added_cations_1e14_per_cm2": {"Tc": 1.81, "V": 5.44}, "method": "Learned potentials made this structure. NEP89 quenched the two films, and PET-MAD relaxed them, and then, with every mass set to 25 u, melted the middle of the stack at 5000 K, held it at 3200 K for 4.5 ps, cooled it to 1400 K in 9 ps and then to 100 K, and relaxed it. r²SCAN at 500 eV (PAW, Γ point, dipole correction) then relaxed it for up to 12 steps, towards 0.12 eV/Å. Atoms tagged 0 stayed where the potentials put them, and those tagged 2 moved as one body. The undoped stacks' and crystalline oxides' values were calculated beforehand in the DFT code, with the same PAW files. A threshold shift is the vacuum step of a blank, which is the same stack with a layer of HfO₂, less this stack's. In trials with Tc alone, no chain of bonds joined the silica to the hafnia in 8 of 11 cells. The shift of such a cell is that of two separate faces with the oxide between them, and not of a bonded gate stack.", "check_against_measurements": "This method missed its check: for six elements, differences between mean shifts were 0.32 V off, where 0.25 was allowed and predicting no change gives 0.44. That supports a large change's direction, and not its size. The other quantities are unchecked. No measured shift was compared for Tc. No measured shift was compared for V.", "limits": "There is no silicon channel, gate metal or fixed charge, and the layer was put at the interface by hand. The potentials have no explicit long-range electrostatics. PET-MAD's energies favour large dipoles more than r²SCAN's do, so it probably exaggerates differences between layers. The slab's free faces can set its gap. The melt's height is fixed by an assumed volume for each oxide, which the added thickness mostly repeats.", "note": "This is one small glass. Its step scatters from glass to glass by 0.6 to 1.2 V, depending on the layer, so only the mean of many is a prediction. A state's shares are as the DFT code divides it among the atoms, and another division would give other shares.", "zero_of_the_shifts": "The blank only adds HfO₂ to HfO₂, which should shift nothing, yet its vacuum step lies 0.26 ± 0.05 V from that of the stack with no layer, for an unknown cause. So the zero of these shifts is unsure by about that much, and those from the blank were mostly more negative than the measured ones. This layer's mean shift is negative from the blank and positive from the stack with no layer, so the calculation doesn't show which way it moves a threshold.", "r2SCAN": {"vacuum_step_hafnia_less_silica_eV": -1.188, "slab_gap_eV": 1.74, "highest_filled_state_shares": {"Si": 0.0, "O": 0.95, "Hf": 0.05, "V": 0.0, "Tc": 0.0}, "lowest_empty_state_shares": {"Si": 0.0, "O": 0.49, "Hf": 0.03, "V": 0.0, "Tc": 0.47}, "threshold_shift_V": -0.677, "largest_force_left_eV_per_angstrom": 0.288, "dopants": {"Tc": {"effective_coordination_number": 3.88, "oxygen_bond_angstrom": 1.705, "share_of_its_oxygens_on_Si": 0.12, "share_of_its_oxygens_on_Hf": 0.38}, "V": {"effective_coordination_number": 3.85, "oxygen_bond_angstrom": 1.715, "share_of_its_oxygens_on_Si": 0.18, "share_of_its_oxygens_on_Hf": 0.5}}, "Si_O_Si_bridges": 45, "oxygens_on_one_Si": 6, "O_O_bonds": 0}, "structure_from_the_learned_potentials": {"cell_angstrom": [10.5, 10.5, 31.0], "elements": "Si O O O O Si O Si O O O O O O O O Si O O O O Si Si O Si Si Si Si O O O O O O O O O Si O O O Si Si O O O Si O Si Si Si Si O O Si O O O O O O O Si Si O O Si Si O Si O O O O O O O Hf O O O O O O Hf Hf Hf Hf Hf Hf Hf O O Hf Hf Hf Hf Hf Hf Hf Hf Hf Hf O O O O O Hf O O O Hf O O Hf O O O O O O O O O O O O O Hf O O Hf O O O O O Hf O O O O O O O V O O V O V O O O O O O O O O Tc Tc O O V O V O V O O O O", "tags": "000001100110010111111111100010001000000110111110011101001001010011111110221112121112121112222121111112212212211121221112221222122211222211122112111111111111111111111111111111", "positions_angstrom": [[9.438, 1.567, 7.554], [3.667, 6.087, 7.714], [10.252, 8.343, 5.934], [7.912, 2.169, 7.707], [0.241, 3.894, 8.835], [2.523, 7.796, 13.723], [7.26, 1.628, 14.391], [0.986, 3.529, 7.462], [6.335, 0.138, 7.469], [6.892, 5.657, 11.676], [5.36, 0.101, 11.354], [3.45, 8.221, 9.237], [4.907, 9.695, 5.577], [1.346, 2.234, 10.865], [9.073, 8.654, 8.433], [2.85, 4.357, 17.189], [0.116, 6.881, 11.909], [6.073, 2.506, 12.079], [0.747, 5.705, 10.933], [6.452, 9.734, 13.698], [9.344, 6.179, 12.674], [6.306, 6.897, 10.844], [7.416, 2.478, 12.995], [2.08, 1.953, 18.057], [10.174, 4.976, 9.902], [6.342, 1.71, 7.824], [2.511, 9.424, 8.647], [1.383, 8.343, 6.137], [3.28, 9.21, 13.418], [2.467, 2.821, 7.584], [5.47, 8.047, 7.517], [5.261, 2.635, 7.008], [7.942, 3.97, 13.29], [9.355, 0.16, 6.774], [1.267, 4.969, 6.788], [10.402, 2.577, 6.698], [9.43, 6.233, 9.174], [3.481, 10.419, 5.989], [10.253, 1.352, 8.948], [1.824, 10.351, 9.746], [5.242, 6.421, 9.73], [2.72, 5.62, 6.467], [7.614, 0.038, 14.496], [8.538, 1.737, 12.093], [6.103, 1.838, 9.426], [5.738, 8.045, 11.832], [2.729, 2.421, 11.691], [7.583, 8.795, 6.188], [6.082, 9.27, 6.653], [5.403, 1.649, 10.856], [6.313, 9.524, 12.083], [9.004, 7.682, 9.671], [2.229, 6.995, 5.703], [10.378, 0.12, 11.349], [9.071, 9.065, 6.845], [2.196, 9.582, 5.418], [2.81, 1.319, 12.866], [1.453, 8.596, 7.743], [3.56, 4.339, 5.801], [7.454, 7.631, 10.017], [3.37, 10.364, 7.629], [9.98, 8.017, 10.92], [4.518, 7.212, 8.526], [3.714, 2.834, 6.488], [7.817, 9.79, 11.484], [9.043, 4.296, 10.866], [9.002, 0.19, 12.136], [8.321, 5.036, 12.135], [3.898, 2.147, 10.619], [0.681, 0.912, 10.196], [3.029, 3.872, 12.328], [3.457, 1.497, 5.558], [0.216, 9.821, 23.555], [3.72, 2.047, 23.763], [5.698, 3.492, 17.699], [0.532, 3.943, 19.58], [0.675, 0.991, 20.896], [7.218, 0.575, 25.144], [5.448, 3.601, 21.87], [7.214, 9.821, 23.557], [6.964, 3.222, 19.808], [3.987, 6.255, 20.359], [1.964, 3.353, 21.855], [5.466, 6.982, 25.575], [7.404, 4.468, 21.453], [3.718, 0.573, 25.142], [5.421, 7.311, 19.293], [7.054, 9.67, 21.464], [2.885, 8.151, 17.161], [1.967, 8.412, 24.039], [8.967, 3.165, 24.059], [8.965, 4.539, 25.528], [1.968, 1.725, 25.579], [8.651, 7.205, 20.274], [5.467, 8.412, 24.039], [2.124, 7.345, 20.364], [1.963, 2.418, 19.99], [5.226, 2.106, 19.931], [4.676, 4.959, 16.817], [3.622, 4.669, 21.517], [3.834, 9.846, 21.4], [7.216, 5.831, 25.154], [3.716, 5.832, 25.153], [5.412, 8.603, 21.952], [8.966, 6.981, 25.574], [5.465, 9.786, 25.506], [9.96, 9.306, 19.591], [1.965, 4.539, 25.528], [5.468, 3.164, 24.06], [2.976, 10.17, 17.453], [4.118, 6.662, 17.702], [3.341, 1.04, 20.46], [0.216, 5.831, 25.152], [6.688, 6.173, 20.487], [3.715, 4.572, 23.574], [0.218, 0.575, 25.142], [8.695, 8.524, 21.822], [9.775, 1.335, 18.555], [1.946, 5.83, 21.751], [0.216, 4.573, 23.573], [5.466, 4.54, 25.528], [7.217, 4.574, 23.573], [2.159, 8.735, 21.791], [0.217, 2.05, 23.764], [8.97, 9.784, 25.507], [1.966, 6.981, 25.573], [1.111, 7.617, 12.926], [3.717, 7.295, 23.758], [0.216, 7.295, 23.756], [8.967, 8.41, 24.04], [8.645, 5.038, 19.329], [1.618, 7.717, 18.486], [1.969, 3.164, 24.059], [8.968, 1.724, 25.581], [7.216, 7.294, 23.756], [7.219, 2.049, 23.765], [9.164, 7.508, 15.258], [3.707, 3.498, 19.84], [0.095, 4.922, 21.472], [5.47, 1.724, 25.582], [1.968, 9.786, 25.508], [0.125, 6.712, 20.34], [9.077, 3.412, 21.895], [3.712, 9.82, 23.554], [3.463, 6.586, 13.141], [1.909, 4.916, 14.544], [4.589, 10.457, 17.105], [8.836, 5.905, 21.841], [8.328, 3.897, 17.176], [10.024, 4.422, 18.048], [5.658, 0.649, 21.247], [3.001, 0.276, 14.258], [10.492, 5.81, 17.511], [4.616, 4.753, 14.861], [0.038, 9.3, 16.758], [3.89, 8.679, 19.739], [8.599, 7.75, 17.934], [2.381, 7.661, 15.329], [8.321, 0.755, 20.82], [5.136, 8.867, 17.23], [7.815, 9.944, 16.013], [9.039, 8.602, 16.504], [9.806, 0.45, 19.976], [2.607, 2.295, 15.377], [4.462, 0.386, 15.407], [7.179, 4.334, 18.291], [0.212, 3.34, 16.789], [1.94, 2.979, 16.692], [5.336, 0.954, 18.311], [3.261, 4.94, 13.722], [9.039, 10.277, 13.723], [1.624, 10.452, 14.947], [6.43, 5.872, 17.83], [6.999, 8.604, 19.743]]}, "structure_after_r2SCAN": {"cell_angstrom": [10.5, 10.5, 31.0], "elements": "Si O O O O Si O Si O O O O O O O O Si O O O O Si Si O Si Si Si Si O O O O O O O O O Si O O O Si Si O O O Si O Si Si Si Si O O Si O O O O O O O Si Si O O Si Si O Si O O O O O O O Hf O O O O O O Hf Hf Hf Hf Hf Hf Hf O O Hf Hf Hf Hf Hf Hf Hf Hf Hf Hf O O O O O Hf O O O Hf O O Hf O O O O O O O O O O O O O Hf O O Hf O O O O O Hf O O O O O O O V O O V O V O O O O O O O O O Tc Tc O O V O V O V O O O O", "tags": "000001100110010111111111100010001000000110111110011101001001010011111110221112121112121112222121111112212212211121221112221222122211222211122112111111111111111111111111111111", "positions_angstrom": [[9.438, 1.567, 7.554], [3.667, 6.087, 7.714], [10.252, 8.343, 5.934], [7.912, 2.169, 7.707], [0.241, 3.894, 8.835], [2.22, 7.611, 13.948], [7.147, 1.622, 14.38], [0.986, 3.529, 7.462], [6.335, 0.138, 7.469], [6.806, 5.636, 11.664], [5.122, 0.057, 11.135], [3.45, 8.221, 9.237], [4.907, 9.695, 5.577], [1.231, 2.086, 10.996], [9.073, 8.654, 8.433], [1.432, 4.253, 17.465], [-0.01, 6.837, 11.924], [6.006, 2.383, 12.057], [0.667, 5.672, 10.972], [6.115, 9.865, 13.54], [9.226, 6.133, 12.68], [6.248, 6.872, 10.818], [7.34, 2.44, 12.974], [0.806, 1.752, 18.365], [10.13, 4.955, 9.902], [6.342, 1.71, 7.824], [2.511, 9.424, 8.647], [1.383, 8.343, 6.137], [3.142, 8.933, 13.659], [2.467, 2.821, 7.584], [5.47, 8.047, 7.517], [5.261, 2.635, 7.008], [7.829, 3.937, 13.26], [9.355, 0.16, 6.774], [1.267, 4.969, 6.788], [10.402, 2.577, 6.698], [9.43, 6.233, 9.174], [3.481, 10.419, 5.989], [10.253, 1.352, 8.948], [1.784, 10.309, 9.763], [5.212, 6.368, 9.701], [2.72, 5.62, 6.467], [7.343, 0.012, 14.382], [8.506, 1.709, 12.127], [6.019, 1.876, 9.404], [5.62, 8.023, 11.762], [2.62, 2.308, 11.784], [7.583, 8.795, 6.188], [6.082, 9.27, 6.653], [5.271, 1.648, 10.8], [6.092, 9.549, 11.936], [8.953, 7.666, 9.656], [2.229, 6.995, 5.703], [10.207, 0.006, 11.285], [9.071, 9.065, 6.845], [2.196, 9.582, 5.418], [2.886, 1.163, 12.9], [1.453, 8.596, 7.743], [3.56, 4.339, 5.801], [7.401, 7.597, 9.988], [3.37, 10.364, 7.629], [9.865, 7.985, 10.95], [4.518, 7.212, 8.526], [3.714, 2.834, 6.488], [7.601, 9.853, 11.37], [8.961, 4.281, 10.832], [8.838, 0.13, 12.082], [8.225, 4.998, 12.11], [3.79, 2.256, 10.676], [0.597, 0.82, 10.214], [2.694, 3.718, 12.545], [3.457, 1.497, 5.558], [-1.129, 9.574, 23.882], [2.375, 1.8, 24.091], [4.249, 3.278, 18.269], [-0.872, 3.654, 19.896], [-0.78, 0.623, 20.741], [5.874, 0.328, 25.471], [4.08, 3.342, 22.191], [5.87, 9.574, 23.884], [5.668, 2.951, 20.202], [2.639, 6.029, 20.711], [0.572, 3.102, 22.167], [4.122, 6.735, 25.902], [6.06, 4.215, 21.821], [2.373, 0.326, 25.47], [4.109, 7.075, 19.709], [5.732, 9.467, 21.774], [1.665, 8.025, 17.426], [0.622, 8.165, 24.367], [7.623, 2.918, 24.387], [7.621, 4.292, 25.856], [0.624, 1.478, 25.906], [7.338, 6.944, 20.708], [4.122, 8.165, 24.367], [0.781, 7.11, 20.662], [0.596, 2.158, 20.293], [3.869, 1.929, 20.274], [3.314, 4.747, 17.295], [2.247, 4.431, 21.848], [2.508, 9.621, 21.723], [5.872, 5.585, 25.481], [2.372, 5.585, 25.481], [4.113, 8.374, 22.25], [7.622, 6.734, 25.902], [4.121, 9.539, 25.834], [8.538, 8.783, 19.745], [0.62, 4.292, 25.856], [4.123, 2.917, 24.388], [1.791, 10.05, 17.492], [2.865, 6.53, 18.07], [1.995, 0.832, 20.835], [-1.128, 5.584, 25.48], [5.34, 5.915, 20.913], [2.37, 4.325, 23.902], [-1.127, 0.328, 25.47], [7.384, 8.326, 22.172], [8.379, 0.588, 18.275], [0.596, 5.594, 22.08], [-1.129, 4.326, 23.9], [4.122, 4.293, 25.855], [5.873, 4.327, 23.901], [0.839, 8.496, 22.088], [-1.128, 1.803, 24.091], [7.625, 9.537, 25.835], [0.621, 6.734, 25.9], [0.947, 7.586, 12.95], [2.372, 7.048, 24.085], [-1.129, 7.048, 24.083], [7.622, 8.164, 24.367], [7.274, 4.803, 19.701], [0.399, 7.526, 18.773], [0.624, 2.917, 24.387], [7.623, 1.477, 25.909], [5.872, 7.048, 24.084], [5.874, 1.803, 24.092], [7.799, 7.14, 15.103], [2.313, 3.29, 20.169], [-1.228, 4.644, 21.809], [4.125, 1.477, 25.909], [0.623, 9.54, 25.835], [-1.206, 6.41, 20.642], [7.732, 3.151, 22.23], [2.368, 9.573, 23.882], [3.166, 6.347, 13.514], [1.12, 4.888, 14.421], [3.458, 10.301, 17.366], [7.525, 5.649, 22.228], [6.931, 3.611, 17.568], [8.622, 4.19, 18.388], [4.342, 0.432, 21.567], [2.703, 0.039, 14.242], [9.074, 5.594, 17.865], [3.611, 4.389, 15.392], [-0.715, 8.382, 16.548], [2.606, 8.497, 20.05], [7.345, 7.681, 17.734], [1.815, 7.522, 15.5], [6.91, 0.38, 20.621], [3.937, 8.712, 17.501], [7.37, 9.844, 15.881], [8.113, 8.216, 16.331], [8.39, -0.03, 19.83], [1.116, 2.238, 15.655], [3.694, 0.388, 15.704], [5.826, 4.081, 18.714], [-1.189, 3.116, 17.154], [0.552, 2.818, 17.028], [4.073, 0.706, 18.691], [2.627, 4.742, 13.971], [8.756, 10.124, 13.647], [1.194, 10.352, 14.628], [5.127, 5.633, 18.278], [5.752, 8.307, 20.071]]}, "run_times": ["melt and quench of 2 cells with the learned potential PET-MAD, 64 runs (174 atoms): 2,580 to 5,944 s each on 4 vCPUs (AMD EPYC, Intel Xeon).", "r²SCAN relaxation, 127 runs (174 atoms): 127 to 1,290 s each on 16 vCPUs (AMD EPYC, Intel Xeon).", "HSE06 single point, 4 runs (174 atoms): 1,443 to 2,003 s each on 16 vCPUs (Intel Xeon)."]}